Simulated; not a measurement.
{"formula": "RaMnS2", "space_group": "Cmcm", "property": "relaxed structure and formation energy", "method": {"name": "r²SCAN+rVV10", "program": "dft", "known_error": "On compounds with a large volume per atom in our tests, it missed measured formation enthalpies by 0.06 eV per atom and volumes by 1.7% on average."}, "notes": ["DFT took every step of the relaxation. No distortion of lower symmetry was looked for, except any that an order of spins or orbitals brings, so the crystal may be unstable against one.", "The values with spin–orbit coupling rest on a further run, with no atom moved and the spins started along c. All the others leave it out.", "The hull is built from a list of measured and predicted phases of these elements, in the same method. Most of those were relaxed by a learned potential and then loosely by DFT, which in a few left the potential's cell as it was.", "In our tests the cohesive energies of 22 transition metals missed by 0.4 eV per atom on average, and a compound carries its elements' errors in proportion.", "A label such as S1 counts that element's sites, in the structure's order.", "The formation energy is relative to bcc Ra, antiferromagnetic δ-Mn (lower in r²SCAN+rVV10 than its usual form) and orthorhombic S₈.", "Nearly all the compounds of Ra from which the hull is built are copies of like elements' compounds, so a missing competing phase is likelier than usual.", "Radium has no stable isotope, so this crystal is radioactive.", "Its gap is called direct or indirect in the zone of the magnetic cell, which is 4 times as large as the crystal's primitive cell and folds its bands.", "Without a U, the gap in r²SCAN+rVV10 of a compound with moments on an open d shell can be several times too narrow.", "r²SCAN+rVV10 can choose the wrong magnetic order, or give one to a crystal that really has none."], "structure": {"cell": {"a": 4.162, "b": 14.299, "c": 7.044}, "sites": [["Ra", "4c", 0, 0.3728, 0.25], ["Mn", "4c", 0, 0.1086, 0.25], ["S", "4a", 0, 0, 0], ["S", "4c", 0, 0.6942, 0.25]], "relaxed_in": "r²SCAN+rVV10", "before_relaxation": {"source": "a guess, made by putting other elements into another crystal's structure, with its cell estimated from like compounds, by learned potentials and a fit to DFT's volumes", "space_group": "Pnma", "cell": {"a": 6.982, "b": 4.173, "c": 14.275}, "sites": [["Ra", "4c", 0.2083, 0.25, 0.1286], ["Mn", "4c", 0.2689, 0.25, 0.8645], ["S", "4c", 0.0311, 0.25, 0.7418], ["S", "4c", 0.2603, 0.25, 0.4543]]}}, "values": {"formation_energy_eV_per_atom": -1.762, "energy_above_hull_meV_per_atom": 0, "cohesive_energy_eV_per_atom": 4.58, "band_gap_eV": 2.11, "gap_is_direct": true, "least_direct_gap_eV": 2.11, "density_g_per_cm3": 5.47, "volume_Å3_per_atom": 26.2, "magnetic_order": "antiferromagnetic", "kind_of_order_is_decided_in_this_method": true, "net_moment_μB_per_formula_unit": 0.0, "formation_energy_with_spin_orbit_eV_per_atom": -1.761, "band_gap_with_spin_orbit_eV": 2.12, "dimensions_of_bonding": 3, "is_polar": false, "nearest_neighbours_Å": {"Mn–S": 2.35, "Ra–S": 3.28}, "neighbours": {"Ra": "8 S (4 at 3.28, 2 at 3.29 and 2 at 3.65 Å)", "Mn": "4 S (2 at 2.35 and 2 at 2.41 Å) [MnS₄ tetrahedron, angles 97 to 119°]", "S1": "2 Mn at 2.35 Å (180° apart) and 4 Ra at 3.28 Å", "S2": "2 Mn at 2.41 Å (119° apart) and 4 Ra (2 at 3.29 and 2 at 3.65 Å)"}, "shortest_distances_of_other_pairs_Å": {"Ra–Mn": 3.78}, "lowest_mixture_of_other_formulas": [{"formula": "Ra2MnS3", "space_group": "Pnma", "share_of_atoms": 0.75, "formation_energy_eV_per_atom": -1.945, "structure_is_by_analogy": true}, {"formula": "MnS", "space_group": "F-43m", "share_of_atoms": 0.25, "formation_energy_eV_per_atom": -1.103, "structure_is_from": "the Materials Project"}], "energy_above_that_mixture_meV_per_atom": -28}, "notes_on_the_results": {"notes": ["The crystal's relaxation began in space group Pnma with 16 atoms in the primitive cell, and ended within 0.03 Å of the higher symmetry of space group Cmcm.", "Through its 8 S, Ra shares faces with 2 Ra, edges with 6 Ra and 7 Mn, and corners with 6 Ra and 2 Mn. Through its 4 S, Mn shares edges with 7 Ra, and corners with 2 Ra and 4 Mn (Mn–S–Mn 119 to 180°).", "The MnS in the mixture lies 13 meV per atom below its usual form, which is in space group Fm-3m (COD 9008675).", "Another structure of this formula, one built by analogy in space group P4/nmm, lies 19 meV per atom above the crystal."]}, "run_times": {"relaxation_and_ground_state": ["r²SCAN+rVV10 single point, 9 runs (16 atoms, spin-polarised): from 37 s to 1.8 min (both of those: 24 k-points, light settings) on 4 vCPUs (Intel Xeon), summing to 11 min.", "r²SCAN+rVV10 single point, 6 runs (32 atoms, spin-polarised, light settings): from 25 s (12 k-points) to 49 s (20 k-points) on 16 vCPUs (Intel Xeon), summing to 3.2 min.", "r²SCAN+rVV10 relaxation, 9 runs (spin-polarised): from 82 s (16 atoms, 24 k-points, 7 steps) to 7.5 min (32 atoms, 12 k-points, 7 steps) on 16 vCPUs, summing to 36 min.", "r²SCAN+rVV10 single point with band energies, 3 runs (32 atoms, spin-polarised): from 75 s (48 k-points, bands at 5 k-points) to 4.2 min (48 k-points, bands at 28 k-points) on 16 vCPUs, summing to 8.1 min.", "r²SCAN+rVV10+SOC single point with band energies (32 atoms, 8 k-points, bands at 10 k-points): 12 min on 16 vCPUs (Intel Xeon).", "Together these used 16 vCPU-hours."]}}